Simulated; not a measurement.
{"formula": "Sc2Rh5AgB2", "space_group": "P4/mbm", "property": "orbital make-up of the electronic states", "method": {"name": "r²SCAN, with Löwdin's projections of the states", "program": "our DFT code", "known_error": "In our tests on 61 crystals, our DFT code and VASP agreed within 0.05 eV on a centre and 1 point on a share nine times in ten, but another choice of orbitals often changes a share by 10 to 60% of itself, and typically moves a centre by 0.1 eV, or by 0.3 for an early metal's d and 0.7 for a metal's p."}, "notes": ["Our DFT code projects the states on free atoms' orbitals, made orthogonal by Löwdin's method, and our own script averages over energy, so counts and shares are approximate.", "A shell's centre is the mean energy of the middle 80% of its filled states, over all its element's atoms, and its marks are the means around their 10% and 90% points. Its count includes its share of the bonds, so a formally empty shell has one too.", "Energies are from the Fermi level, and states are counted down to −12 eV, or −17 for Sc 3d and B 2p. A shell may have gaps between its marks, so its centre is a mean and needn't be a level. Weight in a distant band can pull a mark far out, and the centre too.", "Densities of states are of both spins, and are converged to about 5%, except beside narrow peaks and in dips. Those at the Fermi level are averaged over about 0.1 eV, so beside a steep edge they take in its tail.", "The rest of the states lies in shells that aren't named, such as most elements' outer s, or in no orbital, as between the atoms. Most metals' empty p shells aren't projected on, so their neighbours' counts and shares take in part of that weight.", "The d shell of Sc is wide enough to take in part of the neighbours' states, so its weight in the filled states and at the Fermi level can be too high."], "structure": {"cell": {"a": 9.372, "c": 3.1}, "sites": [["Sc", "4g", 0.1755, 0.6755, 0], ["Rh", "2c", 0, 0.5, 0.5], ["Rh", "8j", 0.072, 0.2237, 0.5], ["Ag", "2a", 0, 0, 0], ["B", "4g", 0.3749, 0.8749, 0]], "relaxed_in": "r²SCAN", "starting_structure": "a calculated one from the Alexandria database"}, "values": {"filled_shells": {"Sc 3d": {"electrons_per_atom": 1.7, "centre_eV": -2.71, "lower_mark_eV": -5.5, "upper_mark_eV": -0.6}, "Rh 4d": {"electrons_per_atom": 8.3, "centre_eV": -2.88, "lower_mark_eV": -5.4, "upper_mark_eV": -1.0}, "Ag 4d": {"electrons_per_atom": 9.7, "centre_eV": -4.7, "lower_mark_eV": -5.7, "upper_mark_eV": -2.2}, "B 2p": {"electrons_per_atom": 2.4, "centre_eV": -4.36, "lower_mark_eV": -6.1, "upper_mark_eV": -1.2}}, "states_at_the_fermi_level_per_eV_per_atom": 0.48, "mean_states_per_eV_per_atom_in_ranges_from_the_fermi_level": {"−1.5 to 0 eV": 0.75, "−0.3 to 0 eV": 0.44, "0 to 0.3 eV": 0.49, "0 to 1.5 eV": 0.43}, "shares_at_the_fermi_level_percent": {"Rh 4d": 56, "Sc 3d": 15, "B 2p": 10, "Ag 4d": 3, "the rest": 16}, "states_at_the_fermi_level_per_eV_per_atom_of_its_element": {"Sc 3d": 0.37, "Rh 4d": 0.53, "Ag 4d": 0.13, "B 2p": 0.24}}, "ground_state": {"method": "r²SCAN", "program": "our DFT code", "energy_above_hull_meV_per_atom": 35, "magnetic_order": "none"}, "notes_on_the_results": {"notes": ["Within 1.5 eV of the Fermi level the density of states, per eV and atom and averaged over about 0.1 eV, is highest (1.48) at −1.45 eV. Within 1.5 eV of the Fermi level it is lowest (0.18) at +0.75 eV."]}, "run_times": {"this_property": ["Our DFT code, r²SCAN single point with density of states (20 atoms, 176 k-points, 1,029-point k-mesh for the density of states): 79 s on 16 vCPUs (Intel Xeon)."]}}